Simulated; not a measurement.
{"formula": "NiVSe4", "space_group": "Cm", "property": "electric field gradients and quadrupole couplings", "method": {"name": "r²SCAN+rVV10", "program": "our DFT code", "known_error": "In our tests on 74 crystals, none a known magnet or with a U, 83 quadrupole couplings lay typically 10% from the measured ones, but small ones can be far off, and in four salts with nearly degenerate d orbitals Fe's Mössbauer splittings were mostly 1.6 to 3 times too large."}, "notes": ["The gradients are for atoms at rest. Vzz is the tensor's principal value of largest size. A coupling is the size of eQVzz/h, for the isotope's tabulated quadrupole moment Q (Stone, IAEA, INDC(NDS)-0833, 2021). A site's number counts its element's sites in the structure's order.", "The gradient at Ni is less sure than the known error says. In our repeats of gradients over 0.3 × 10²¹ V/m² that passed our other checks, our DFT code's and VASP's sizes differed by over a quarter at 17 of 48 sites of Ni and 12 of 44 of Ir, against 4% of all others.", "The gradients are those of the magnetic state, whose order, uneven filling of the orbitals or slight distortion can give a site a gradient or an asymmetry that the structure's symmetry forbids. Where it makes a site's atoms differ, the largest is given. An NQR line leaves out the hyperfine field of that order, which would split it.", "The remaining notes are on the crystal's structure and ground state.", "Without a U, r²SCAN+rVV10 can turn an insulating sulfide or selenide with moments into a metal, as r²SCAN did GaV₄S₈ in our tests, though most such metals had no gap in HSE06 either.", "r²SCAN+rVV10 can give a metal moments that are too large, or that the real one lacks, and can choose the wrong order."], "caution": "Some of these results are doubtful; see the notes after them.", "values": {"sites": {"Ni": {"Vzz_1e21_V_per_m2": -1.57, "asymmetry": 0.55, "isotope": "61Ni", "quadrupole_coupling_size_MHz": 6.17, "highest_NQR_line_MHz": 3.24}, "V": {"Vzz_1e21_V_per_m2": 3.3, "asymmetry": 0.48, "Vzz_axis": "along b", "isotope": "51V", "quadrupole_coupling_size_MHz": 4.14, "highest_NQR_line_MHz": 0.867}, "Se1": {"Vzz_1e21_V_per_m2": 22.1, "asymmetry": 0.31}, "Se2": {"Vzz_1e21_V_per_m2": -20.5, "asymmetry": 0.25}, "Se3": {"Vzz_1e21_V_per_m2": -21.8, "asymmetry": 0.17}, "Se4": {"Vzz_1e21_V_per_m2": 21.5, "asymmetry": 0.27}}}, "structure": {"cell": {"a": 12.825, "b": 3.441, "c": 6.088, "beta": 117.91}, "sites": [["Ni", "2a", 0, 0, 0], ["V", "2a", 0.4947, 0, 0.5156], ["Se", "2a", 0.1163, 0, 0.4455], ["Se", "2a", 0.3822, 0, 0.0459], ["Se", "2a", 0.6232, 0, 0.9681], ["Se", "2a", 0.8665, 0, 0.5528]], "relaxed_in": "r²SCAN+rVV10", "starting_structure": "a calculated one from the Alexandria database"}, "ground_state": {"method": "r²SCAN+rVV10", "program": "our DFT code", "energy_above_hull_meV_per_atom": 62, "magnetic_order": "ferromagnetic", "kind_of_order_is_decided_in_this_method": false}, "notes_on_the_results": {"notes": ["By Löwdin's projections, V's d orbitals hold 3.75 electrons, and dxy + dx²−y² − (dxz + dyz)/2 − dz² is +0.13, with z along the axis of Vzz. These counts move charge from anions to cations, so they compare only between sites with like neighbours, and to about 0.03 electron. A positive imbalance makes Vzz more positive, but uneven p orbitals, which aren't counted, often outweigh it.", "At Ni, Se1, Se2, Se3 and Se4, a coarser mesh of k-points may change the gradient by up to a quarter, or by 0.04 × 10²¹ V/m² where it is small.", "The remaining notes are on the crystal's structure and ground state.", "The crystal's relaxation moved far from the starting structure.", "The magnetic order is undecided, since the lowest states are too close to rank with confidence."]}, "run_times": {"this_property": ["Our DFT code, r²SCAN+rVV10 single point with electric field gradients, 2 runs (6 atoms, spin-polarised): 2.1 min (1,728 k-points) and 3.7 min (3,645 k-points) on 16 vCPUs (AMD EPYC).", "Our DFT code, r²SCAN+rVV10 single point (6 atoms, 784 k-points, spin-polarised): 84 s on 16 vCPUs (AMD EPYC).", "Together these used 1.9 vCPU-hours."]}}